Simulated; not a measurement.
{"formula": "Cu3Nb(PO4)4", "space_group": "Pm", "property": "surface energy and work function", "of": {"face": "(0 1 1)", "terminations": ["2 O, with P at 0.74 Å beneath it as cut", "O, with O at 0.17 Å and P at 0.77 Å beneath it as cut"]}, "method": {"name": "r²SCAN on a slab", "program": "dft", "known_error": "In our r²SCAN tests on four faces of Fe and Ni, work functions were 0.25 to 1.0 eV too low, and Fe's mean surface energy matched measurement; other magnets' are untested."}, "notes": ["The slab was started in the crystal's magnetic order, and no other was tried at the face.", "The surface stress is rough: in our test on one face of a metal, it went from 0.8 to 1.9 N/m with the mesh and the thickness.", "The moments are sizes, for each element's outermost atoms, however deep those lie. Each is within a sphere whose radius is about 0.4 of its atom's shortest bond, so a change in that bond at the face changes the value by that alone.", "The cut isn't flat, but goes round some atoms.", "The cut breaks 8.5 Cu–O (1.88 to 2.01 Å) and 1.7 Nb–O (1.98 Å) bonds per nm², for the two new faces together.", "The slab's two sides differ, so its energy and stress are their means, and any pair of numbers is in the order of the terminations.", "The slab is bare and stoichiometric. A learned potential (PET-OMat) chose its cut and starting positions, from which r²SCAN relaxed it, with its middle held. A reconstruction may have been missed, and no other thickness was tried.", "The remaining notes are on the crystal's structure and ground state.", "Without a U, r²SCAN can turn an insulating oxide or halide with moments into a metal.", "r²SCAN can give a metal moments that are too large, or that the real one lacks, and can choose the wrong order."], "caution": "Some of these results are doubtful; see the notes after them.", "structure": {"cell": {"a": 5.089, "b": 6.046, "c": 9.878, "beta": 90.67}, "sites": [["Cu", "1a", 0, 0, 0], ["Cu", "1a", 0.2508, 0, 0.5017], ["Cu", "1b", 0.5049, 0.5, 0.8887], ["Nb", "1b", 0.8433, 0.5, 0.4101], ["P", "1a", 0.4479, 0, 0.8051], ["P", "1a", 0.8252, 0, 0.2937], ["P", "1b", 0.277, 0.5, 0.5952], ["P", "1b", 0.9589, 0.5, 0.0773], ["O", "1a", 0.1175, 0, 0.3247], ["O", "1a", 0.1502, 0, 0.8312], ["O", "1a", 0.4739, 0, 0.6493], ["O", "1a", 0.7639, 0, 0.1445], ["O", "1b", 0.2556, 0.5, 0.7445], ["O", "1b", 0.5606, 0.5, 0.5458], ["O", "1b", 0.6631, 0.5, 0.0623], ["O", "1b", 1.0028, 0.5, 0.2415], ["O", "2c", 0.1028, 0.2989, 0.0243], ["O", "2c", 0.115, 0.3109, 0.5226], ["O", "2c", 0.5926, 0.1991, 0.8673], ["O", "2c", 0.6933, 0.2065, 0.3639]], "relaxed_in": "r²SCAN", "starting_structure": "a calculated one from the Alexandria database", "slab": {"atoms": 72, "thickness_A": 15.5, "surface_cell": {"a": 5.09, "b": 11.58, "gamma": 89.4}}}, "values": {"mean_surface_energy_J_per_m2": 0.49, "work_function_eV": [8.07, 6.94], "mean_tensile_surface_stress_averaged_over_directions_N_per_m": -0.2, "outer_atoms_move_out_from_slab_middle_A": [{"O": {"least": -0.52, "greatest": 0.23}}, {"O": 0.07}], "moment_within_spheres_of_topmost_atoms_μB": [{"Cu": 0.44}, {"Cu": 0.46}], "their_moment_within_spheres_in_the_crystal_μB": [{"Cu": 0.48}, {"Cu": 0.34}]}, "ground_state": {"method": "r²SCAN", "program": "dft", "energy_above_hull_meV_per_atom": 87, "magnetic_order": "ferrimagnetic", "kind_of_order_is_decided_in_this_method": false}, "notes_on_the_results": {"notes": ["Relaxing moves O atoms by up to 1.9 Å, so the values are of a face that has rearranged, and may no longer end as it was cut.", "The remaining notes are on the crystal's structure and ground state.", "The magnetic order is undecided, since the lowest states are too close to rank with confidence."]}, "run_times": {"this_property": ["The learned potential PET-OMat, first guess at the structure, which DFT may not use (24 atoms): 10 s on 4 vCPUs (AMD EPYC).", "The learned potential PET-OMat, screening and relaxations of candidate slabs, 3 runs (at most 96 atoms): from 4.3 min (1 face) to 10 min (12 faces) on 16 vCPUs (AMD EPYC), summing to 19 min.", "r²SCAN relaxation in a fixed cell, 3 runs (spin-polarised, cell with vacuum): from 4.0 min (72 atoms, 24 k-points, 9 steps) to 4.8 min (72 atoms, 32 k-points, 7 steps) on 16 vCPUs (AMD EPYC), summing to 13 min.", "r²SCAN single point, 6 runs (spin-polarised): from 1.8 min (24 atoms, 726 k-points) to 6.8 min (72 atoms, 55 k-points, cell with vacuum) on 16 vCPUs (AMD EPYC), summing to 21 min.", "Together these used 14 vCPU-hours.", "These runs were for 3 cuts of its faces together."]}}